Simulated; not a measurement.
{"formula": "TaPt3", "space_group": "P2_1/m", "property": "relaxed structure and ground state", "method": {"name": "r²SCAN-L", "program": "VASP 6.6.1", "in_general": "The crystal is relaxed with density functional theory in VASP, a plane-wave PAW code, using r²SCAN-L, a meta-GGA functional that takes the density's Laplacian in place of the orbitals' kinetic energy, with spin. DFT starts from a learned potential's guess (PET-MAD or PET-OMat) where that lies near the starting structure, and from the starting structure too where the guess goes far. A few collinear magnetic orders are tried wherever a moment survives, and the relaxation keeps the starting symmetry unless such an order lowers it. All this is at 0 K, for perfectly ordered crystals, without zero-point energy, spin–orbit coupling, a Hubbard U or long-range dispersion forces. VASP gives the energies, forces and stresses, and our own optimiser moves the atoms and the cell, with the stress corrected for the finite cutoff. With moments it converges badly in VASP at these settings. In our tests on 16 small magnets a tenth of its runs failed, and only four crystals had a result after four or more hours on 16 CPUs. Four elements that it doesn't take here converged in it to energies that seem too low by over 0.1 eV per atom, and a compound could do the same.", "caveats": ["In our tests this functional took one or more elements, which it isn't run on, to energies that seem too low by over 0.1 eV per atom. A compound could do the same."]}, "structure": {"cell": {"a": 4.928, "b": 5.602, "c": 9.393, "beta": 100.58}, "sites": [["Ta", "2e", 0.1217, 0.25, 0.3777], ["Ta", "2e", 0.2872, 0.25, 0.8725], ["Pt", "2e", 0.708, 0.25, 0.1283], ["Pt", "2e", 0.8939, 0.25, 0.6246], ["Pt", "4f", 0.209, 0.0013, 0.1226], ["Pt", "4f", 0.3797, -0.0011, 0.6256]], "relaxed_in": "r²SCAN-L", "starting_structure": "a measured one from the Crystallography Open Database", "before_relaxation": {"space_group": "P2_1/m", "cell": {"a": 4.869, "b": 5.537, "c": 9.267, "beta": 100.59}, "sites": [["Ta", "2e", 0.125, 0.25, 0.375], ["Ta", "2e", 0.2917, 0.25, 0.875], ["Pt", "2e", 0.7083, 0.25, 0.125], ["Pt", "2e", 0.875, 0.25, 0.625], ["Pt", "4f", 0.2083, 0, 0.125], ["Pt", "4f", 0.375, 0, 0.625]]}}, "values": {"volume_Å3_per_atom": 15.93, "density_g_per_cm3": 19.97, "formation_energy_eV_per_atom": -0.701, "band_gap_eV": 0.0, "magnetic_order": "none"}, "measured": ["Measured at an unlisted temperature: a = 4.869 Å, b = 5.537 Å, c = 9.267 Å and β = 100.59° (Transactions of the Metallurgical Society of AIME 233, 855, 1965; COD 1523695). The relaxed volume is 3.8% larger. In the measured cell, the relaxed fractional coordinates put every atom within 0.10 Å of its measured place."], "notes_on_the_results": {"notes": ["Relaxed TaPt₃: space group P2_1/m, 16 atoms in the primitive cell, 15.93 Å³ per atom, 19.97 g/cm³", "Neighbours: Ta1 has 12 Pt at 2.76 to 2.87 Å [anticuboctahedron]. Ta2 has 12 Pt at 2.74 to 2.87 Å [cuboctahedron]. Pt1 has 8 Pt (2 at 2.80, 2 at 2.82 and 4 at 2.84 Å) and 4 Ta (2 at 2.80, 1 at 2.81 and 1 at 2.87 Å) [cuboctahedron]. Pt2 has 4 Ta (1 at 2.74, 1 at 2.76 and 2 at 2.80 Å) and 8 Pt at 2.78 to 2.90 Å [anticuboctahedron]. Pt3 has 8 Pt at 2.79 to 2.88 Å and 4 Ta at 2.82 to 2.87 Å [cuboctahedron]. Pt4 has 8 Pt at 2.78 to 2.90 Å and 4 Ta (2 at 2.82 and 2 at 2.83 Å) [anticuboctahedron]. The shortest Ta–Ta distance is 3.95 Å.", "Formation energy: −0.701 eV per atom, from bcc Ta (space group Im-3m) and fcc Pt (space group Fm-3m).", "Magnetism: no moments survive from a start with parallel spins.", "Band gap (r²SCAN-L): none, so it is a metal. The density of states at the Fermi level, averaged over about 0.1 eV, is 0.36 per eV per atom."]}, "run_times": {"this_calculation": ["The learned potential PET-MAD, first guess at the structure, which DFT may not use (16 atoms): 11 s on 4 vCPUs (AMD EPYC).", "VASP, r²SCAN-L single point, 2 runs (16 atoms): 18 min (24 k-points, spin-polarised, light settings) and 21 min (192 k-points) on 16 vCPUs (AMD EPYC).", "The learned potential PET-OMat, finite-difference Hessian to precondition DFT's relaxation (16 atoms): 9 s on 4 vCPUs (Intel Xeon).", "VASP, r²SCAN-L relaxation (16 atoms, 90 k-points, 4 steps): 12 min on 32 vCPUs (AMD EPYC).", "VASP, r²SCAN-L single point, with its SCF unconverged, 2 runs (16 atoms, 108 k-points, spin-polarised, light settings): 33 to 34 min each on 16 vCPUs (AMD EPYC).", "VASP, check of an input that wasn't run, unfinished: 2 s on 16 vCPUs (AMD EPYC).", "VASP, r²SCAN-L single point with band energies (16 atoms, 192 k-points, bands at 168 k-points): 14 min on 32 vCPUs (AMD EPYC).", "Together these used 42 vCPU-hours."]}}